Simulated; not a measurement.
{"material": "amorphous Y₉₃Hf₇ oxide", "family": "amorphous high-κ oxides", "design": {"base": "Y", "second": "Hf", "second_percent": 7, "third": null, "third_percent": 0, "fourth": null, "fourth_percent": 0, "nitrogen": 0}, "nominal_atomic_percent": {"Hf": 2.76, "O": 60.55, "Y": 36.69}, "method": "One cell of this glass, which learned potentials quenched from the melt and DFT then relaxed. One cell's values scatter about the glass's. Springs kept the hot anions from pairing. So fast a quench leaves more disorder than a real glass has, and the composition may really crystallise or unmix. VASP then calculated the cells in r²SCAN+rVV10 at one k-point, without spin. A cell counts as relaxed if no force is over 0.15 eV/Å. A learned potential proposes how the ions follow a strain or a field, and directions in which it slides are pinned. That can leave one cell's modulus a fifth too high. The moduli are Voigt's averages, an upper bound. Neighbours are counted within 1.32 times the cation's usual distance to its three nearest anions, and their means are over the cations. The mean bond length averages each kind of bond's median. The formation energy is from the elements' crystals and molecules, whose runs had their own cutoff and k-meshes, with no correction. The electrons' responses are plain r²SCAN's. The spectrum is of independent electrons on a finer mesh, with the empty bands raised by HSE06's shift. Tauc's line is fitted where α is 30,000 to 200,000 per cm, and no gap is given where it ends well below the cells' lowest transitions. The index is at 633 nm, from ε∞ in a finite field, with that spectrum's dispersion.", "check_against_measurements": {"summary": "Against measurements on dense films and bulk glasses of oxides and oxynitrides, this method's mean error, and its root-mean-square error in a change, were: density 1% low and 5% (45 cases); Young's modulus 18% low and 21% (29 cases); index 1% high and 3% (34 cases); dielectric constant κ 3% low and 37% (76 cases); Tauc gap 13% low and 23% (31 cases, and 1 with no value). Over amorphous materials of all sorts, they were 1% high and 2% for 50 bond lengths, and 1% high and 13% for 53 coordination numbers. No formation energy or thermal conductivity was compared.", "properties": {"density": {"bar": "met", "least_change_taken_as_resolved": "12%"}, "Young's modulus": {"bar": "missed, with an error in a change of 21% (23% among films), against a bar of 11% and 64% for predicting no change", "least_change_taken_as_resolved": "26%"}, "refractive index": {"bar": "missed, with an error in a change of 4.1% among films, against a bar of 3.5% and 19% for predicting no change", "least_change_taken_as_resolved": "7%"}, "dielectric constant κ": {"bar": "missed, with an error in a change of 37% (45% among films), against a bar of 15% and 90% for predicting no change", "least_change_taken_as_resolved": "57%"}, "Tauc gap": {"bar": "missed, with an error in a change of 23%, against a bar of 9% and 39% for predicting no change", "least_change_taken_as_resolved": "26%"}, "mean bond length": {"bar": "missed, with an error in a change of 2.7% among films, against a bar of 2% and 22% for predicting no change", "least_change_taken_as_resolved": "4%"}, "mean coordination number": {"bar": "missed, with an error in a change of 13% (15% among films), against a bar of 10% and 69% for predicting no change", "least_change_taken_as_resolved": "17%"}}}, "atoms_in_the_cell": {"Hf": 3, "O": 60, "Y": 36}, "density_g_per_cm3": 5.47, "youngs_modulus_gpa": 121.048, "mean_coordination": 6.103, "mean_bond_length_angstrom": 2.279, "formation_energy_ev_per_atom": -3.823, "bulk_modulus_gpa": 100.085, "shear_modulus_gpa": 46.613, "failures": [], "structure_from_the_learned_potential": {"cubic_cell_side_angstrom": 11.28, "positions_angstrom": {"Hf": [[0.331, 1.887, 0.824], [8.562, 4.835, 5.227], [8.227, 3.335, 11.044]], "O": [[4.065, 3.642, 0.974], [9.826, 3.195, 1.127], [3.424, 10.193, 6.789], [1.906, 0.723, 1.285], [5.658, 11.231, 10.676], [10.166, 1.428, 7.684], [6.679, 2.452, 0.78], [7.668, 0.442, 6.009], [0.215, 8.958, 3.059], [5.663, 1.567, 7.953], [8.809, 8.522, 3.129], [5.685, 6.416, 2.703], [7.746, 0.869, 3.244], [10.507, 0.469, 1.928], [3.069, 9.385, 9.601], [7.512, 3.533, 6.455], [1.199, 7.17, 7.676], [4.148, 4.1, 6.389], [2.598, 0.668, 4.069], [0.796, 2.789, 2.637], [6.383, 6.268, 8.443], [5.898, 9.176, 5.185], [7.149, 6.34, 5.231], [6.208, 9.685, 2.444], [1.965, 1.666, 7.208], [4.575, 0.609, 1.852], [10.164, 3.604, 4.841], [0.419, 9.661, 5.569], [3.495, 9.253, 1.612], [5.077, 0.635, 5.07], [9.562, 6.139, 6.436], [8.913, 9.011, 5.82], [3.729, 4.009, 9.365], [1.134, 3.6, 11.197], [0.694, 8.827, 0.433], [9.431, 4.795, 10.026], [10.551, 0.865, 4.856], [0.236, 10.047, 8.564], [6.145, 9.011, 8.074], [4.788, 3.001, 3.755], [6.859, 3.504, 9.485], [0.796, 6.144, 10.197], [6.404, 8.031, 10.75], [0.508, 1.224, 10.194], [8.647, 10.331, 0.091], [9.789, 5.885, 3.628], [3.321, 8.373, 4.094], [3.206, 1.14, 9.796], [1.391, 5.802, 1.817], [3.919, 7.001, 6.769], [1.204, 6.57, 4.896], [8.458, 10.762, 8.395], [1.795, 3.651, 5.124], [0.698, 4.186, 7.735], [8.693, 1.671, 10.118], [7.416, 5.104, 0.791], [9.074, 7.499, 8.854], [3.837, 6.973, 10.981], [9.37, 7.048, 0.754], [7.69, 3.823, 3.593]], "Y": [[3.404, 10.862, 0.143], [7.835, 6.413, 10.261], [2.827, 5.108, 11.219], [5.186, 7.966, 1.219], [6.732, 0.297, 1.333], [10.692, 5.901, 8.352], [6.648, 2.089, 4.775], [2.199, 8.482, 6.054], [0.667, 11.078, 3.628], [10.856, 5.299, 0.451], [4.651, 7.681, 8.924], [8.095, 6.529, 2.481], [10.015, 10.719, 6.651], [4.299, 10.398, 3.603], [9.563, 2.154, 3.194], [7.781, 7.626, 7.098], [7.648, 10.046, 4.24], [1.175, 8.277, 9.707], [3.122, 2.19, 2.439], [1.775, 2.818, 9.204], [0.581, 4.771, 3.705], [5.854, 4.123, 2.146], [5.104, 2.198, 10.185], [7.144, 9.874, 9.845], [2.302, 5.321, 6.58], [5.593, 10.792, 6.86], [3.46, 2.161, 5.634], [10.075, 0.02, 9.793], [10.45, 7.824, 4.727], [1.866, 7.929, 2.223], [7.959, 1.765, 7.973], [5.117, 7.188, 4.843], [2.205, 11.072, 8.308], [10.012, 9.147, 1.343], [5.688, 4.313, 7.806], [0.116, 2.508, 6.271]]}}, "structure_relaxed_by_dft": {"cubic_cell_side_angstrom": 11.254, "positions_angstrom": {"Hf": [[0.334, 1.884, 0.819], [8.582, 4.796, 5.238], [8.213, 3.315, 11.031]], "O": [[4.076, 3.651, 1.026], [9.802, 3.227, 1.148], [3.385, 10.287, 6.673], [1.896, 0.703, 1.347], [5.724, 0.056, 10.566], [10.211, 1.448, 7.691], [6.723, 2.442, 0.888], [7.817, 0.407, 6.098], [0.224, 8.958, 3.035], [5.43, 1.821, 6.971], [8.754, 8.51, 3.168], [5.64, 6.322, 2.729], [7.812, 0.79, 3.242], [10.487, 0.464, 1.88], [3.071, 9.412, 9.51], [7.671, 3.524, 6.549], [1.094, 7.209, 7.629], [4.208, 4.447, 6.234], [2.689, 0.694, 4.127], [0.829, 2.779, 2.628], [6.337, 6.182, 8.431], [6.078, 8.768, 5.459], [7.113, 6.202, 5.165], [6.134, 9.587, 2.403], [2.008, 1.75, 7.207], [4.553, 0.674, 1.687], [10.206, 3.621, 4.803], [0.425, 9.678, 5.518], [3.432, 9.259, 1.529], [5.551, 0.096, 4.703], [9.525, 6.181, 6.396], [8.912, 8.995, 5.828], [3.692, 4.044, 9.389], [1.086, 3.606, 11.165], [0.599, 8.883, 0.365], [9.325, 4.796, 9.996], [10.588, 0.902, 4.836], [0.258, 10.029, 8.518], [6.073, 9.019, 8.118], [4.829, 2.839, 3.835], [6.743, 3.178, 9.461], [0.736, 6.148, 10.175], [6.281, 7.987, 10.751], [0.631, 1.145, 10.184], [8.565, 10.333, 0.165], [9.772, 5.878, 3.587], [3.358, 8.309, 4.038], [3.273, 1.209, 9.74], [1.345, 5.799, 1.79], [3.802, 7.12, 6.859], [1.208, 6.582, 4.884], [8.487, 10.76, 8.475], [1.843, 3.692, 5.129], [0.655, 4.223, 7.722], [8.907, 1.72, 10.143], [7.357, 5.074, 0.792], [8.955, 7.544, 8.838], [3.65, 7.024, 10.998], [9.291, 7.061, 0.764], [7.703, 3.693, 3.659]], "Y": [[3.368, 10.873, 0.07], [7.773, 6.435, 10.247], [2.746, 5.115, 11.231], [5.106, 7.894, 1.265], [6.776, 0.251, 1.349], [10.591, 5.939, 8.326], [6.696, 1.969, 4.907], [2.199, 8.515, 6.007], [0.703, 11.092, 3.604], [10.761, 5.318, 0.463], [4.621, 7.64, 8.944], [8.035, 6.552, 2.526], [9.999, 10.704, 6.64], [4.201, 10.355, 3.423], [9.535, 2.141, 3.189], [7.652, 7.627, 6.987], [7.513, 10.004, 4.304], [1.194, 8.263, 9.655], [3.092, 2.182, 2.502], [1.743, 2.847, 9.176], [0.591, 4.776, 3.7], [5.905, 4.063, 2.27], [4.981, 2.35, 10.556], [7.128, 9.819, 9.843], [2.234, 5.402, 6.601], [5.512, 10.669, 6.758], [3.568, 2.303, 5.703], [10.122, 11.194, 9.862], [10.418, 7.82, 4.734], [1.818, 7.932, 2.129], [8.06, 1.72, 8.007], [5.031, 6.956, 4.921], [2.185, 11.109, 8.268], [9.937, 9.16, 1.397], [5.687, 4.19, 7.744], [0.157, 2.521, 6.238]]}}, "run_times": ["melt and quench on the learned potential PET-MAD-S 1.6 (with VASP's single points, to correct its pressure), 6 runs (99 to 101 atoms): 5,969 to 13,227 s each on 4 vCPUs (AMD EPYC).", "r²SCAN+rVV10 relaxation in VASP, 6 runs (99 to 101 atoms): 401 to 1,537 s each on 16 vCPUs (AMD EPYC, Intel Xeon).", "r²SCAN response to a field in VASP, 4 runs (99 to 101 atoms): 1,137 to 1,834 s each on 16 vCPUs (AMD EPYC, Intel Xeon).", "r²SCAN+rVV10 force constants in VASP, 4 runs (99 to 101 atoms): 628 to 1,070 s each on 16 vCPUs (AMD EPYC).", "r²SCAN+rVV10 elastic constants in VASP, 6 runs (99 to 101 atoms): 785 to 1,728 s each on 16 vCPUs (AMD EPYC, Intel Xeon).", "HSE06 levels in VASP, 4 runs (99 to 101 atoms): 307 to 509 s each on 16 vCPUs (AMD EPYC, Intel Xeon).", "r²SCAN optical spectrum in VASP, 4 runs (99 to 101 atoms): 709 to 1,330 s each on 16 vCPUs (AMD EPYC)."]}